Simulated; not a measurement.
{"formula": "Ti8CoGa2", "space_group": "Immm", "property": "plasma frequency and Fermi velocity", "method": {"name": "r²SCAN", "program": "The DFT code and BoltzTraP2 26.3.1", "known_error": "In our tests on 28 metals, its plasma frequencies missed the measured ones by 13% in the median and were mostly too high, most of all in the magnets Fe and FeSn, at 1.7 and 2.6 times the measured."}, "notes": ["BoltzTraP2 interpolated the bands from 270 irreducible k-points. The sums over the Fermi surface are at 300 K, without spin–orbit coupling. The plasma frequency is Drude's, unscreened. All electrons are taken to have one mean free path λ, which isn't calculated. Correlations that make electrons heavier are left out.", "These are the figures of the magnetic order that is given, and can change much with that order.", "The remaining notes are on the crystal's structure and ground state.", "r²SCAN puts the magnetic metals Cr, Fe and Co too low in energy beside many of their compounds, so one that has been made can seem unstable, most of all where that element is among its competing phases.", "r²SCAN can give a metal moments that are too large, or that the real one lacks, and can choose the wrong order."], "structure": {"cell": {"a": 4.525, "b": 6.031, "c": 13.023}, "sites": [["Ti", "4g", 0, 0.2667, 0], ["Ti", "4i", 0, 0, 0.178], ["Ti", "8l", 0, 0.2338, 0.3681], ["Co", "2b", 0, 0.5, 0.5], ["Ga", "4j", 0.5, 0, 0.3123]], "relaxed_in": "r²SCAN", "starting_structure": "a calculated one from the Alexandria database"}, "values": {"plasma_frequency_eV": 1.73, "rms_fermi_velocity_1e5_m_per_s": 1.85, "resistivity_times_mean_free_path_1e-16_ohm_m2": 32.6, "lowest_plasma_frequency_eV": 0.84, "highest_plasma_frequency_eV": 2.12, "resistivity_times_mean_free_path_along_best_axis_1e-16_ohm_m2": 22.4, "resistivity_times_mean_free_path_along_worst_axis_1e-16_ohm_m2": 107}, "ground_state": {"method": "r²SCAN", "program": "dft", "energy_above_hull_meV_per_atom": 79, "magnetic_order": "antiferromagnetic"}, "notes_on_the_results": {"notes": ["The plasma frequency is 2.12 eV along b, 1.94 along a and 0.84 along c, with a root mean square of 1.73. On their own k-mesh, these sums have 0.54 states per eV and atom at the Fermi level.", "The resistivity times λ is 22.4 × 10⁻¹⁶ Ω m² along b, 26.2 along a and 107 along c, with a harmonic mean of 32.6."]}, "run_times": {"this_property": ["r²SCAN single point with band energies, 5 runs (22 atoms, 252 k-points, spin-polarised): from 30 s (bands at 48 k-points) to 3.1 min (bands at 270 k-points) on 16 vCPUs, summing to 9.1 min.", "BoltzTraP2, band interpolation and Boltzmann transport, 3 runs (22 atoms): from 7 s (30 bands, 120 irreducible k-points) to 10 s (32 bands, 270 irreducible k-points) on 4 vCPUs (AMD EPYC), summing to 25 s.", "Together these used 2.5 vCPU-hours."]}}